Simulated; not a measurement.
{"formula": "Ba2AgSi3", "space_group": "Fddd", "property": "self-trapping of a carrier as a small polaron", "of": {"carrier": "electron"}, "method": {"name": "r²SCAN supercell at one k-point, searched from several distortions in PBEsol, with the carrier's self-interaction avoided by taking its energy from an orbital of the distorted, neutral cell and its forces from a run with a twentieth of it, and corrected for the cell's size", "program": "VASP 6.6.1, with our DFT code for the permittivities, and pydefect 0.10.1 for the correction", "known_error": "In 34 cases in oxides and halides, of which only three were free holes, it agreed with measurement on whether a carrier traps itself."}, "notes": ["The remaining notes are on the crystal's structure and ground state.", "In an intermetallic compound, boride, carbide or silicide of a transition metal, the gap in r²SCAN can be too wide as well as too narrow."], "caution": "Some of these results are doubtful; see the notes after them.", "values": {"trapping_energy_eV": null}, "structure": {"origin_choice": 2, "cell": {"a": 8.615, "b": 14.934, "c": 19.893}, "sites": [["Ba", "16g", 0.125, 0.125, 0.0006], ["Ba", "16g", 0.125, 0.125, 0.5004], ["Ag", "16f", 0.125, 0.292, 0.125], ["Si", "16f", 0.125, 0.4653, 0.125], ["Si", "32h", 0.114, 0.2953, 0.878]], "relaxed_in": "r²SCAN", "starting_structure": "a measured one from the Crystallography Open Database"}, "ground_state": {"method": "r²SCAN", "program": "our DFT code", "energy_above_hull_meV_per_atom": 0, "magnetic_order": "none"}, "notes_on_the_results": {"notes": ["The supercell has 72 atoms, and its images lie 12.4 Å apart. In that cell, at one mean-value k-point, away from Γ, VASP relaxed four starting distortions with PBEsol. In r²SCAN, at that k-point, the undistorted cell's lowest empty orbital is 58% on Ba, 22% on Si and 20% on Ag, counting only what lies within spheres about the atoms, which would miss much of it if it is s-like. The electron's level is the energy of the lowest empty orbital of the distorted, neutral cell.", "Self-trapping energy: not settled, since from one starting structure its level reached the other band edge, which a semilocal gap puts too near, and the method can't follow it there.", "No starting structure that finished left the electron localised.", "The remaining notes are on the crystal's structure and ground state.", "Learned potentials relaxed some other structures of this formula and put them higher, and DFT didn't calculate them, so one may still be lower."]}, "run_times": {"this_property": ["Our DFT code, r²SCAN single point (24 atoms, 3×3×3 k-mesh): 19 s on 4 vCPUs (AMD EPYC).", "Our DFT code, r²SCAN DFPT permittivity and Born charges with their ground state (24 atoms, 3×3×3 k-mesh): 11 min on 16 vCPUs (AMD EPYC).", "Our DFT code, r²SCAN DFPT Γ-point phonons with their ground state (24 atoms, 3×3×3 k-mesh): 77 min on 16 vCPUs (AMD EPYC)."]}}